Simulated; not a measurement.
{"formula": "ScTaO4", "space_group": "Pnc2", "property": "piezoelectric response", "method": {"name": "r²SCAN, from the Berry phases and stresses of strained cells, the Born charges and the vibrations at Γ, at 0 K", "program": "dft", "known_error": "In our tests of r²SCAN on three crystals like wurtzite, d₃₃ was 2 to 20% from the measured one, and a soft crystal's coefficients, or those whose electrons' and atoms' parts largely cancel, can be much further off."}, "notes": ["The coefficients are the independent ones of one domain, in Voigt's notation, with x along a and y in the plane of a and b. e is for a held strain, and d for a free crystal. Both change sign in the inverted crystal.", "The values leave out spin–orbit coupling.", "The remaining notes are on the crystal's structure and ground state.", "In a wide-gap oxide of Ti, V, Nb, Ta, Mo or W, the gap in r²SCAN is typically 0 to 15% below the measured edge of absorption, by our tests."], "values": {"largest_longitudinal_e_C_per_m2": 2.38, "largest_longitudinal_d_pC_per_N": 12.3, "largest_shear_d_pC_per_N": 27.8, "size_of_hydrostatic_d_pC_per_N": 4.0, "largest_longitudinal_g_mV_m_per_N": 48.7, "largest_thickness_coupling_k2_percent": 8.1, "largest_shear_thickness_coupling_k2_percent": 20.7, "largest_clamped_film_e31f_C_per_m2": 2.03, "largest_harvesting_figure_GPa": 17.0, "e_C_per_m2": {"e15": 0.43, "e24": 2.27, "e31": -0.01, "e32": 0.82, "e33": 1.34}, "d_pC_per_N": {"d15": 6.2, "d24": 27.8, "d31": -2.4, "d32": 1.4, "d33": 5.0}, "elastic_constants_GPa": {"C11": 307, "C12": 157, "C13": 99.2, "C22": 286, "C23": 159, "C33": 271, "C44": 81.9, "C55": 68.8, "C66": 109}}, "structure": {"cell": {"a": 5.141, "b": 4.781, "c": 5.686}, "sites": [["Sc", "2a", 0, 0, 0], ["Ta", "2b", 0.5, 0, 0.354], ["O", "4c", 0.1862, 0.212, 0.2857], ["O", "4c", 0.342, 0.738, 0.5638]], "relaxed_in": "r²SCAN", "starting_structure": "a calculated one from the Alexandria database"}, "ground_state": {"method": "r²SCAN", "program": "dft", "energy_above_hull_meV_per_atom": 17, "magnetic_order": "none"}, "notes_on_the_results": {"notes": ["The longitudinal e is largest in size along (x, y, z) = (0.00, 0.75, 0.67), at +2.38 C/m². Of that, +0.01 comes from the electrons with the atoms held, and +2.37 from the atoms' shifts.", "A plate's most nearly longitudinal thickness vibration has a coupling k² of up to 8.1%, with the plate's normal along (x, y, z) = (0.00, 0.72, 0.69). Along it, the static permittivity with the cell held is 24.1, and the stiffness against stretching is 301 GPa. A shear thickness vibration's k² is up to 20.7%, with the normal along b. Its motion is along (x, y, z) = (0.00, 0.00, 1.00), with an e of 2.27 C/m² in size and a stiffness at zero field of 81.9 GPa. The static permittivity along that normal is 27.3.", "In a film that its substrate holds in the plane, the transverse coefficient e₃₁,f, which is the charge on its faces for a stretch in the plane, is up to 2.03 C/m² in size, with the film's normal along (x, y, z) = (0.00, 0.79, 0.62). With that normal, e₃₁,f is −2.03 C/m² for a stretch along (x, y, z) = (0.00, −0.62, 0.79), against −0.79 for one across that. Of the −2.03, −0.05 comes from the electrons with the atoms held, and −1.98 from the atoms' shifts, to which the vibration at 141 cm⁻¹ (76% Ta and 17% O, by kinetic energy) gives −1.53. The harvesting figure e₃₁,f²/ε is up to 17.0 GPa, with the normal along (x, y, z) = (0.00, 0.77, 0.64), where e₃₁,f is 2.02 C/m² in size and the film's relative permittivity is 27.1.", "In size, the largest longitudinal d is 12.3 pC/N, along (x, y, z) = (0.00, 0.77, 0.63). The largest voltage coefficient g of a plate with electrodes on its faces, which is d over the free crystal's permittivity, both along its normal, is 48.7 mV m/N, along (x, y, z) = (0.00, 0.70, 0.72). The largest shear coefficient of any cut is 27.8 pC/N in size, with the field along b, and the shear in a plane that contains the field. The hydrostatic coefficient, which is the polarisation that an equal pressure on all sides gives, is 4.0 pC/N in size. For a field along the polar axis, in whichever sense gives the larger result, the least of the three principal strain coefficients is −2.4 pC/N.", "The remaining notes are on the crystal's structure and ground state.", "The crystal lies 17 meV per atom above another structure of this formula, one from the Materials Project in space group P2/c."]}, "run_times": {"this_property": ["r²SCAN DFPT Γ-point phonons, permittivity and Born charges with their ground state (12 atoms, 72 k-points, further k-points of its own for the field's response): 25 s on 16 vCPUs (AMD EPYC).", "r²SCAN single point with Berry-phase polarisation, 7 runs (12 atoms, 150 k-points): 18 to 25 s each on 4 vCPUs (AMD EPYC), summing to 2.6 min.", "Together these used 17 vCPU-minutes."]}}